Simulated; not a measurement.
{"formula": "CaYbC2Br", "space_group": "P-1", "property": "electric field gradients and quadrupole couplings", "method": {"name": "r²SCAN", "program": "dft", "known_error": "In our tests on 74 crystals, 83 quadrupole couplings of various elements lay typically 10% from the measured ones, and within 25% four times in five, though small ones can be far off."}, "notes": ["The gradients are for atoms at rest. Vzz is the tensor's principal value of largest size. A coupling is the size of eQVzz/h, for the isotope's tabulated quadrupole moment Q (Stone, IAEA, INDC(NDS)-0833, 2021). A site's number counts its element's sites in the structure's order.", "Spin–orbit coupling is left out, which can move the gradients at and beside Yb. In our tests it moved some heavy elements' by next to nothing, and Bi's in Bi₂Se₃ by over half.", "The remaining notes are on the crystal's structure and ground state.", "r²SCAN binds trivalent Yb too weakly, by about 0.6 eV for each Yb atom beyond its usual error, and divalent YbCl₂ by 0.4, in our tests against measurement. It also puts Yb's filled 4f levels too high, which narrows the gap of a compound of divalent Yb or closes it."], "caution": "Some of these results are doubtful; see the notes after them.", "values": {"sites": {"Ca": {"Vzz_1e21_V_per_m2": -3.17, "asymmetry": 0.6, "isotope": "43Ca", "quadrupole_coupling_size_MHz": 3.13, "highest_NQR_line_MHz": 0.645}, "Yb": {"Vzz_1e21_V_per_m2": null}, "C1": {"Vzz_1e21_V_per_m2": -5.16, "asymmetry": 0.26}, "C2": {"Vzz_1e21_V_per_m2": -5.7, "asymmetry": 0.22}, "Br": {"Vzz_1e21_V_per_m2": 3.32, "asymmetry": 0.65, "Vzz_axis": "at 57° to its shortest bond (to Ca)", "isotope": "79Br", "quadrupole_coupling_size_MHz": 24.7, "highest_NQR_line_MHz": 13.2}}}, "structure": {"cell": {"a": 4.094, "b": 6.807, "c": 7.451, "alpha": 77.08, "beta": 75.03, "gamma": 89.06}, "sites": [["Ca", "2i", 0.1652, 0.3601, 0.2895], ["Yb", "2i", 0.4893, 0.145, 0.6802], ["C", "2i", 0.0982, 0.0327, 0.545], ["C", "2i", 0.3662, 0.5228, 0.5583], ["Br", "2i", 0.2492, 0.7603, 0.9989]], "relaxed_in": "r²SCAN", "starting_structure": "a calculated one from the Open Quantum Materials Database"}, "ground_state": {"method": "r²SCAN", "program": "dft", "energy_above_hull_meV_per_atom": 46, "magnetic_order": "none"}, "notes_on_the_results": {"notes": ["In 10²¹ V/m², Vzz comes out as −16.6 (asymmetry 0.69) at Yb. That isn't given as a value, since the f shell may be partly filled, and this calculation can't be relied on for which of its orbitals are filled.", "By Löwdin's projections, Br's p orbital along the axis of Vzz holds 1.76 electrons, and the two across it 1.80 each on average. These counts move charge from anions to cations, so they compare only between sites with like neighbours, and to about 0.03 electron. In our tests an imbalance of under 0.2 electron followed the gradient poorly.", "At Ca, C1 and C2, a coarser mesh of k-points may change the gradient by up to a quarter, or by 0.04 × 10²¹ V/m² where it is small.", "The remaining notes are on the crystal's structure and ground state.", "Spin–orbit coupling takes the ground state's density of states at the Fermi level from 0.47 to 0.56 per eV per atom."]}, "run_times": {"this_property": ["r²SCAN single point with electric field gradients, 2 runs (10 atoms): 28 s (1,008 k-points) and 1.8 min (2,100 k-points) on 16 vCPUs (AMD EPYC).", "r²SCAN single point (10 atoms, 468 k-points): 29 s on 16 vCPUs (Intel Xeon).", "Together these used 44 vCPU-minutes."]}}